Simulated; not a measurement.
{"formula": "C12H16AgBF4N4O2", "space_group": "P-4", "property": "electric field gradients and quadrupole couplings", "method": {"name": "r²SCAN+rVV10", "program": "dft", "known_error": "In our tests on 74 crystals, 83 quadrupole couplings of various elements lay typically 10% from the measured ones, and within 25% four times in five, though small ones can be far off."}, "notes": ["The gradients are for atoms at rest. Vzz is the tensor's principal value of largest size. A coupling is the size of eQVzz/h, for the isotope's tabulated quadrupole moment Q (Stone, IAEA, INDC(NDS)-0833, 2021). A site's number counts its element's sites in the structure's order.", "Our tests had no ²H, and no ¹⁴N in a molecule. Where water or a CH₃, NH₃ or NH₄ group turns, a measured coupling is an average, and can be far smaller.", "The remaining notes are on the crystal's structure and ground state.", "r²SCAN+rVV10 puts Cu's and Ag's filled d levels too high, so such a compound's gap is typically 0.6 to 1.1 eV too narrow, and can close."], "caution": "Some of these results are doubtful; see the notes after them.", "structure": {"cell": {"a": 8.59, "c": 5.483}, "sites": [["Ag", "1a", 0, 0, 0], ["B", "1c", 0.5, 0.5, 0], ["C", "4h", 0.0979, 0.4077, 0.2218], ["C", "4h", 0.156, 0.2407, 0.5767], ["C", "4h", 0.2219, 0.3311, 0.3795], ["O", "2g", 0, 0.5, 0.3713], ["N", "4h", 0.1022, 0.1702, 0.7341], ["H", "4h", 0.0283, 0.3199, 0.1266], ["H", "4h", 0.1576, 0.4794, 0.0858], ["H", "4h", 0.2985, 0.4187, 0.4598], ["H", "4h", 0.2938, 0.2546, 0.2664], ["F", "4h", 0.3936, 0.4198, 0.8524]], "relaxed_in": "r²SCAN+rVV10", "starting_structure": "a measured one from the Crystallography Open Database"}, "values": {"sites": {"Ag": {"Vzz_1e21_V_per_m2": -4.05, "asymmetry": 0.0}, "B": {"Vzz_1e21_V_per_m2": 0.0}, "C1": {"Vzz_1e21_V_per_m2": 3.6, "asymmetry": 0.56}, "C2": {"Vzz_1e21_V_per_m2": -4.11, "asymmetry": 0.01}, "C3": {"Vzz_1e21_V_per_m2": 2.19, "asymmetry": 0.32}, "O": {"Vzz_1e21_V_per_m2": -19.1, "asymmetry": 0.82, "isotope": "17O", "quadrupole_coupling_size_MHz": 11.9, "highest_NQR_line_MHz": 3.23}, "N": {"Vzz_1e21_V_per_m2": -5.77, "asymmetry": 0.1, "isotope": "14N", "quadrupole_coupling_size_MHz": 2.85, "highest_NQR_line_MHz": 2.21}, "H1": {"Vzz_1e21_V_per_m2": 2.62, "asymmetry": 0.07, "isotope": "2H", "quadrupole_coupling_size_MHz": 0.181, "highest_NQR_line_MHz": 0.139}, "H2": {"Vzz_1e21_V_per_m2": 2.61, "asymmetry": 0.07, "isotope": "2H", "quadrupole_coupling_size_MHz": 0.18, "highest_NQR_line_MHz": 0.138}, "H3": {"Vzz_1e21_V_per_m2": 2.68, "asymmetry": 0.02, "isotope": "2H", "quadrupole_coupling_size_MHz": 0.185, "highest_NQR_line_MHz": 0.14}, "H4": {"Vzz_1e21_V_per_m2": 2.7, "asymmetry": 0.03, "isotope": "2H", "quadrupole_coupling_size_MHz": 0.187, "highest_NQR_line_MHz": 0.142}, "F": {"Vzz_1e21_V_per_m2": 14.0, "asymmetry": 0.0}}}, "ground_state": {"method": "r²SCAN+rVV10", "program": "dft", "energy_above_hull_meV_per_atom": 291, "magnetic_order": "none"}, "notes_on_the_results": {"notes": ["At B, Vzz is under 0.005 in size, and is counted as zero.", "Where the asymmetry is near 1, Vzz's sign and axis say little.", "The remaining notes are on the crystal's structure and ground state.", "Its volume ends 12% smaller than in the measured structure from which it began. The calculation leaves out thermal and zero-point expansion."]}, "run_times": {"this_property": ["r²SCAN+rVV10 single point with electric field gradients (40 atoms, 90 k-points): 12 s on 16 vCPUs (AMD EPYC)."]}}